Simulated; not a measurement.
{"formula": "ScN", "space_group": "Fm-3m", "property": "point defect", "of": {"defect": "Ho on Sc's site"}, "method": {"name": "HSE06 supercell at one k-point, with the atoms relaxed from where r²SCAN left them after a search in PBEsol, and corrected for its size, with r²SCAN's changes of energy in a larger supercell of 128 atoms, with the 4f electrons of Ho held in the core, as many as Ho³⁺ has", "program": "VASP 6.6.1, with our DFT code for the band gap and the permittivities, and pydefect 0.10.1 for the correction", "known_error": "This sort of defect wasn't checked systematically, but donors' levels deeper than 0.1 eV were 0.3 eV from measured ones on average, and anion vacancies' 0.5 eV; any level at which the 4f shell of Ho gains or loses an electron is missing, and so is any charge that needs one; those tests had no larger supercell and no relaxation in the hybrid."}, "notes": ["Charges from +2 to −2 were calculated, in a supercell of 54 atoms whose images lie 9.5 Å apart. There, at one mean-value k-point, away from Γ, VASP relaxed twelve defect structures with PBEsol, and then, with r²SCAN, the best at each charge that the defect held. A relaxation stops, often at its first step in the second functional, once it is predicted to gain under 4 meV more in the first or 8 meV in the second, and that gain is counted. One that runs out of steps may have up to 50 meV left. The size correction (after Kumagai and Oba) uses a static permittivity of 50.", "The 4f electrons of Ho are held in the core, so any band edge, level or trapping that they would bring is left out.", "An electron that might trap itself beside it wasn't sought. Only the nearest neighbours are listed, so longer bonds may be left out."], "caution": "The crystal's structure or ground state is in some doubt; see the notes after the results.", "values": {"host_band_gap_eV": 0.92, "stable_charges": [0], "transition_levels": []}, "structure": {"cell": {"a": 4.498}, "sites": [["Sc", "4a", 0, 0, 0], ["N", "4b", 0.5, 0.5, 0.5]], "relaxed_in": "r²SCAN", "starting_structure": "a measured one from the Crystallography Open Database"}, "ground_state": {"method": "r²SCAN", "program": "our DFT code", "energy_above_hull_meV_per_atom": 0, "magnetic_order": "none"}, "notes_on_the_results": {"notes": ["VASP then relaxed the perfect cell and one of the defect's structures in HSE06, on the same lattice. The perfect cell's atoms hardly moved. The valence-band top is the perfect cell's highest level, moved by r²SCAN's step from its k-point to the true top, and the gap of 0.9 eV is HSE06's by our DFT code.", "With r²SCAN, VASP also relaxed the states that are stable or nearly so in a larger supercell, of 128 atoms whose images lie 12.7 Å apart, and corrected them likewise. That changed their energies by −0.01 eV at 0. HSE06 wasn't run in that cell, and its energies at those charges are given the same changes.", "The defect is neutral at every Fermi level, with no level found in the gap. No positive state was found to be stable in the gap. No negative state was found to be stable in the gap.", "Counting from the valence-band top, the study from r²SCAN's energies, in the same gap, has no level in the gap.", "At a charge of 0, it has 6 N at 2.30 Å, where Sc had 6 N at 2.25 Å.", "The defect's own relaxation in HSE06 gained 0.00 eV at 0.", "The remaining notes are on the crystal's structure and ground state.", "In r²SCAN, a gap as narrow as this crystal's is often half the real one, or less."]}, "run_times": {"this_property": ["Our DFT code, r²SCAN single point (2 atoms, 7×7×7 k-mesh): 4 s on 4 vCPUs (AMD EPYC).", "Our DFT code, HSE06 single point with band energies (2 atoms, 9×9×9 k-mesh, bands at 1 k-point): 7 s on 16 vCPUs (AMD EPYC).", "Our DFT code, r²SCAN single point with band energies (2 atoms, 9×9×9 k-mesh, bands at 4 k-points): 3 s on 4 vCPUs (AMD EPYC).", "Our DFT code, r²SCAN DFPT Γ-point phonons, permittivity and Born charges with their ground state (2 atoms, 10×10×10 k-mesh, 14×14×14 k-mesh for the density and further k-points of its own for the field's response): 13 s on 4 vCPUs (AMD EPYC).", "pydefect, finite-size charge corrections, 11 runs: 2 to 3 s each on 4 vCPUs (AMD EPYC), summing to 25 s.", "Its runs, timed or not, include those on the perfect crystal, and the semilocal search for the defect's structures."]}}